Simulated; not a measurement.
{"step": "Si2Cl6* → SiCl2SiCl3* + Cl*", "covered_by": "PF3*, 6 in the cell, or 3.8 a nm²", "face": "PtSi(011)", "about": "Part of a network of reactions for the thermal atomic layer deposition of PtSi on itself. The slab was cut from the crystal at rev-vdW-DF2's lattice (a = 5.657, b = 3.626, c = 5.967 Å), and is 8.2 Å thick, with its lowest 50% of atoms held and Si outermost. In rev-vdW-DF2 it had the lowest surface energy of 37 endings of 9 low-index faces that aren't polar, each in its smallest cell, at chemical potentials midway between those of the film's equilibria with its two neighbouring solids. In rev-vdW-DF2's tests of this slab with Cl, CO and an adatom, a finer k-mesh than the energies' moved an energy of adsorption by up to 0.02 eV (1.4%), and more held layers by 0.11 eV (9.7%), where the percentages are of those energies' mean size.", "method": "Plane-wave PAW DFT in our DFT code. rev-vdW-DF2 made the structures and vibrations, from starts that learned potentials proposed, and r²SCAN+rVV10, optB88-vdW and RPBE are single points on those structures. optB88-vdW is close kin to rev-vdW-DF2, so their agreement shows little. RPBE has no dispersion, so it binds large fragments too weakly, to the slab and to each other. A star marks what is adsorbed. Energies are electronic, with no zero-point energy unless they say so. PET-MAD ran with D3 dispersion. The slab is Pt48Si48, with its lowest 48 atoms held, in a cell of 1.58 nm² by 30 Å, with a dipole correction. Its k-mesh is 2×2 shifted for structures and 2×2 shifted for energies, which are extrapolated from a Gaussian smearing of 0.2 eV. Each energy had a search for lower electronic states. rev-vdW-DF2's also tested for a magnet, and the other methods have spin only where it found one. In a bond or a structure the slab's atoms are marked (s) and the layer's (l), and z is from the slab's highest atom under the layer alone. Atoms count as bonded within 1.22 times the sum of their covalent radii plus 0.1 Å, and hollows of different stacking aren't told apart. Wavenumbers are with the slab held still, so by the reduced mass the stretch of a bond to one of its atoms is too low, by up to about half where that atom is much the lighter. The layer is held still too, so the stretch of a heavy atom's bond to one of its light atoms can be several times too low. The layer's copies are spectators, and whatever the equation names is added to them. Every structure has that same count, which stay whole on the slab but are arranged anew, and its energy is taken against the layer alone, as its own search arranged it, which needn't be the lowest way. What is added can squeeze the spectators into the rest of a small cell, which can cost more than on a wide face at this coverage. Only a metal atom that is added, bare or in a complex, may bond to spectators, and not if one of its ligands is their like. Any other bond to one counts as another species, and so as another step. Whether such a layer would form, or last at a process's temperature, isn't tested here. Each reactant and product is at its lowest found, in a cell of its own with the whole layer. But Si2Cl6* was sought by landing the free molecule, so a lower form may lie behind a barrier. A path may pass through such a form, and the values still count from the given one.", "the_layer_alone_in_rev-vdW-DF2": {"copies_by_their_bonds": {"P to 2 Si": 2, "P to 1 Si": 2, "P to 1 Pt": 2}}, "search": "The learned potential PET-MAD began 18 scans and 40 guesses with the bonds half made, tried tops in 112 further arrangements of the spectators, and refined the lowest. DFT tried 2 of its lowest paths, and a lower one may exist. Moves between sites, of the spectators too, are taken to be faster than the step.", "known_errors": ["Against 15 barriers of small molecules on Ru, Rh, Ir and NiAl, derived from measurements (three are those of functionals that match molecular beams, one of them RPBE), the mean absolute error was 0.41 eV (46% of the mean size) in rev-vdW-DF2, 0.50 (55%) in r²SCAN+rVV10, 0.35 (39%) in optB88-vdW and 0.16 (18%) in RPBE. On average rev-vdW-DF2 put the 7 from the gas 0.56 eV (77%) too low, the 5 splittings on the surface 0.29 eV (31%) too low and the 3 recombinations 0.28 eV (22%) too high. In rev-vdW-DF2, 29 differences between them of over 0.2 eV (0.87 on average) were 58% off, and 86% had the right sign. So rev-vdW-DF2 missed our pass mark (0.2 eV and 25%, with differences under 50% off and 85% right in sign). RPBE met it. Trends between faces are barely tested. No measured case had a halogen, a precursor or a large ligand, or was on Mo or a silicide.", "That check is of clean faces. Among spectators only two values were checked, water's binding among O on Ru and CO's barrier to burning among O on Rh (with 0.44 of a layer, against the measured 0.5), and the mean absolute error was 0.18 eV (20% of the mean size) in rev-vdW-DF2, 0.33 (37%) in r²SCAN+rVV10, 0.18 (21%) in optB88-vdW and 0.27 (30%) in RPBE. These are too few for a pass.", "A lower arrangement may exist. A fragment that is no step's reactant has seldom had such a start.", "Of 161 random states and tops on covered faces, a search twice as long from another seed found one lower by over 0.1 eV for 29 (18%), by 1.12 eV at most, and only a higher one for 25. It found one for 1 of the 2 that had none.", "In 14 random cases with no spin in the narrower cells, VASP's r²SCAN+rVV10 gave the saddles' heights over their two ends within 0.008 eV of this program's on average (1.0% of their mean size), and 0.04 eV at worst."], "outcome": "The top is a saddle that was converged on DFT's forces, with a negative curvature along its mode. DFT relaxations from its two sides gave the structures before and after it. Those could stop at 0.05 eV/Å, so either may be a shelf and no true minimum. It's the highest point of a path of several stages, not all of which DFT followed.", "top_above_the_reactants_eV": {"covered": {"rev-vdW-DF2": 0.84, "r²SCAN+rVV10": 0.7, "optB88-vdW": 0.71, "RPBE": 2.74, "range": "2.04 eV, 164% of their mean size (0.14 eV without RPBE)"}, "clean": {"rev-vdW-DF2": 0.41, "r²SCAN+rVV10": 0.38, "optB88-vdW": 0.46, "RPBE": 0.84}}, "top_above_the_free_molecule_eV": {"covered": {"r²SCAN+rVV10": 0.14, "optB88-vdW": 0.0, "RPBE": 3.1, "signs": "too near zero to tell"}, "clean": {"rev-vdW-DF2": -0.1, "r²SCAN+rVV10": -0.19, "optB88-vdW": -0.21, "RPBE": 1.19}}, "rise_of_the_top_from_the_clean_face_eV": {"r²SCAN+rVV10": 0.33, "optB88-vdW": 0.22, "RPBE": 1.91, "signs": "agree"}, "rates": {"about": "By transition-state theory, at kT/h over the highest in free energy of the top and the two sides, with no tunnelling, diffusion or count of equivalent paths. Where two fragments meet, a constant is per site, and is to be multiplied by both coverages. The adsorbate's atoms vibrate harmonically on a rigid slab, with imaginary modes and those under 50 cm⁻¹ raised to that, which understates the entropy of what is loosely bound. They leave out the layer's own vibrations and the entropy of its arrangements. The products apart have no energy here, so no rise to them is counted.", "°C": [200, 300, 400], "forward": {"rev-vdW-DF2_zero_point_change_to_the_top_eV": -0.01, "rev-vdW-DF2_prefactor_over_the_top_at_300_°C_per_s": "1.3e+11", "log10_rate_constant_per_s": {"rev-vdW-DF2": [2.3, 3.9, 4.9], "r²SCAN+rVV10": [3.8, 5.1, 6.0], "optB88-vdW": [3.7, 5.0, 5.9], "RPBE": [-18.0, -12.9, -9.3], "range": [21.8, 18.0, 15.3], "range_without_RPBE": [1.5, 1.2, 1.1]}}, "from_the_gas": {"about": "Of an ideal gas that is trapped at every collision, and then either leaves or takes this step, on 15 sites a nm². It assumes a free way to where the path begins, which may be a ready hole in the layer, so the real chance may be orders of magnitude lower.", "collisions_per_site_and_s_at_10_Pa": [4900.0, 4500.0, 4100.0], "log10_chance_per_collision_if_the_way_in_is_free": {"rev-vdW-DF2": [-10.3, -9.4, -8.8], "r²SCAN+rVV10": [-7.9, -7.4, -7.1], "optB88-vdW": [-6.4, -6.2, -6.0], "RPBE": [-39.4, -33.4, -29.2], "range": [33.0, 27.2, 23.2], "range_without_RPBE": [3.9, 3.2, 2.8]}}}, "in_rev-vdW-DF2": {"apart": {"Si2Cl6*": "it lies clear of the slab"}, "along_the_path": {"before": {"eV_against_the_top_on_the_structures_mesh": -0.06, "parting_Si5–Cl6_Å": 2.28, "bonded": "Si to 1 Si; Cl to 1 Pt"}, "top": {"eV_against_the_top_on_the_structures_mesh": 0.0, "parting_Si5–Cl6_Å": 2.68, "bonded": "Si to 1 Si; Cl to 1 Pt"}, "after": {"eV_against_the_top_on_the_structures_mesh": -1.78, "parting_Si5–Cl6_Å": 3.54, "bonded": "Si to 1 Si; Cl to 1 Si"}}, "at_the_top": {"bonds_to_the_slab_Å": {"Si5–Si(s)": [2.46], "Cl6–Pt(s)": [2.53]}, "own_bonds_Å": {"Cl1–Si2": 2.08, "Si2–Cl3": 2.05, "Si2–Cl4": 2.05, "Si2–Si5": 2.38, "Si5–Cl6": 2.68, "Si5–Cl7": 2.11, "Si5–Cl8": 2.09}, "bader_charge_e": -0.49, "bader_charges_e": {"Cl1": -0.74, "Si2": 2.03, "Cl3": -0.71, "Cl4": -0.71, "Si5": 1.51, "Cl6": -0.49, "Cl7": -0.71, "Cl8": -0.68}, "work_function_eV": {"the_layer_alone": 5.01, "with_it": 5.56}, "wavenumbers_cm-1": "41i 41 53 56 69 83 92 104 110 120 142 156 166 183 194 221 249 252 352 440 500 527 554 560", "to_the_nearest_spectators_Å": ["Cl8–F(l) 2.81", "Cl7–F(l) 2.84", "Cl6–F(l) 2.86"], "structure_Å": "Cl1 0.00 0.00 2.50; Si2 -1.35 1.11 3.64; Cl3 -2.80 -0.20 4.26; Cl4 -0.39 1.79 5.32; Si5 -2.29 2.91 2.41; Cl6 -4.19 1.31 1.39; Cl7 -1.27 4.73 2.74; Cl8 -3.78 3.25 3.83; Si(s) -1.76 2.83 0.00; Pt(s) -3.63 1.52 -1.06; F(l) -5.91 4.73 2.77; F(l) 0.97 3.00 2.82; F(l) -6.23 -0.45 2.34"}}, "notes": ["The two faces' tops are bound in unlike ways, so their difference includes a change of path.", "In RPBE the reactant lies above the free molecule at this structure, so barriers and rates from that state mean little there."], "notes_on_the_results": {"doubts": ["The top, with the layer, moves an atom of the slab by about 1.29 Å, so it doesn't simply lie on the face as that was cut."]}, "run_times": ["a search for a fragment's layers with the learned potential PET-MAD (144 atoms): 4,446 s on 16 vCPUs (AMD EPYC).", "anneals by molecular dynamics, and relaxations with a learned potential, and not DFT (120 atoms): 120 s on one shared H100.", "relaxations with a learned potential, and not DFT (120 atoms): 2 s on one shared H100.", "rev-vdW-DF2 relaxation of a slab in our DFT code, 5 runs (120 atoms): 235 to 708 s each on 16 vCPUs (AMD EPYC, Intel Xeon).", "rev-vdW-DF2 single point on a slab in our DFT code, with a search for lower electronic states, 4 runs (120 to 128 atoms): 74 to 1,275 s each on 16 vCPUs (AMD EPYC, Intel Xeon).", "a search for a fragment's poses with the learned potential PET-MAD (104 atoms): 710 s on 16 vCPUs (AMD EPYC).", "a search for a step's saddles with the learned potential PET-MAD, 2 runs (104 to 128 atoms): 1,760 to 3,978 s each on 16 vCPUs (AMD EPYC).", "a search for a fragment's poses among spectators with the learned potential PET-MAD (128 atoms): 690 s on 16 vCPUs (AMD EPYC).", "rev-vdW-DF2 search for a saddle and its ends in our DFT code, with the learned potential PET-MAD choosing the steps (128 atoms): 9,488 s on 16 vCPUs (Intel Xeon).", "r²SCAN+rVV10 single point on a slab in our DFT code, with a search for lower electronic states, 2 runs (120 to 128 atoms): 465 to 728 s each on 16 vCPUs (Intel Xeon).", "optB88-vdW single point on a slab in our DFT code, with a search for lower electronic states, 2 runs (120 to 128 atoms): 100 to 102 s each on 16 vCPUs (Intel Xeon).", "RPBE single point on a slab in our DFT code, with a search for lower electronic states, 2 runs (120 to 128 atoms): 142 to 154 s each on 16 vCPUs (Intel Xeon).", "rev-vdW-DF2 force constants of an adsorbate by finite differences in our DFT code, 2 runs (128 atoms): 926 to 3,364 s each on 16 vCPUs (Intel Xeon)."]}